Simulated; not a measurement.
{"material": "PtZn on ZnO(0001)", "family": "contacts to zinc oxide and gallium oxide", "design": {"semiconductor": "ZnO", "face": "(0001)", "contact": "PtZn"}, "name": "PtZn on ZnO(0001)", "semiconductor": "ZnO", "semiconductor_face": "(0001)", "contact": "PtZn", "contact_structure": "relaxed from COD 1522602", "contact_space_group": "P4/mmm", "spin": "none, so any magnetic order is left out", "terminating_element": null, "segregated_element": null, "method": "Periodic cells of alternating semiconductor and contact, each with two interfaces and its own orientation of the contact, which takes the strain. The learned potential PET-MAD chose each cell's endings and arrangement. Our DFT code then relaxed all but the semiconductor's middle in r²SCAN (PAW, 480 eV). A barrier joins r²SCAN's Fermi level to the bulk's HSE06 band edges through the electrostatic potential in that middle, with spin–orbit coupling in the valence edge. It is the named face's, and the interface energy is the mean of that face's and the opposite one's. The interface energy is against the bulk semiconductor and the strained contact, whose strain energy is the learned potential's, at the chemical potentials given, which are in the middle of any range that is left free, and against the pure element for any added atoms. That with no reservoir has each cell at the potentials that favour it least, of those that the two crystals allow. A relaxation has settled once its forces are under 0.12 eV/Å and the next step promises under 0.03 eV, or once they are under 0.35 eV/Å and two steps have gained under 0.03 eV.", "check_against_measurements": {"summary": "This method failed its comparison with measurements on such contacts. Against published electron barriers of 28 contacts on ZnO and β-Ga₂O₃, it was 0.57 eV off (root mean square), and 0.28 eV too low on average. The difference between two contacts was 0.75 eV off, which is worse than the 0.25 eV of predicting none, as it makes barriers vary with the metal far more than measured ones do. Compounds and interface energies are unchecked. That comparison came before the search was made to favour stoichiometric faces, and a rerun of most of its cases was still worse than predicting none. The calculated gaps of ZnO and β-Ga₂O₃ are only 2.50 and 4.19 eV, against a measured 3.35 (as quoted in Allen's thesis, University of Canterbury, 2008) and 4.88 (as quoted by Mock et al., Physical Review B 96, 245205, 2017), so hole barriers are probably too low. So these values are this method's, and aren't known to be a real contact's.", "properties": {}}, "notes": ["on this polar face the barrier is rough, as the potential's slope in the semiconductor's middle is followed in a straight line to the face", "every interface is clean and at 0 K; the search lets the outer 3 to 4 Å of each crystal mix, which for a reactive metal can take up most or all of the contact, as that may be only 11 Å thick", "the search is short and can miss the lowest arrangement, and the barriers have no image lowering or band bending", "the k-mesh is shifted to leave out the zone's centre, so states at a band's very edge aren't sampled; a negative barrier means that the Fermi level lies in the band, and its size is rough", "VASP supplied the band edges' small steps from the k-mesh to the true extrema, and the spin–orbit shift", "in choosing the cells, any more or less O than a stoichiometric face has was priced at whichever end of the semiconductor's range of chemical potentials favours it least", "the search could add or remove outer atoms, so the element that meets the contact needn't be the one that usually ends this face"], "caution": "Some of these results are doubtful; see the notes after them.", "electron_barrier_eV": -0.51, "hole_barrier_eV": 3.01, "hse06_band_gap_eV": 2.5, "interface_energy_J_per_m2": 1.41, "interface_energy_with_no_reservoir_J_per_m2": 1.72, "values_are": "means over the cells", "cells_without_a_result": 0, "barrier_standard_error_eV": 0.14, "barrier_standard_error_is": "from the 0.27 eV by which such a contact's cells usually scatter", "chemical_potentials_against_the_elements_eV": {"Zn": -0.63, "O": -2.64, "Pt": -0.63}, "cells": [{"contact_face": "(001)", "contact_strains_percent": [-0.7, -1.7], "area_angstrom2": 63.6, "formula": "O63Pt32Zn99", "electron_barrier_eV": -0.66, "hole_barrier_eV": 3.16, "interface_energy_J_per_m2": 1.45, "rough_electron_barrier_at_the_opposite_face_eV": 0.08, "k_mesh": [6, 2, 1], "largest_force_eV_per_angstrom": 0.055, "relaxation_settled": true, "thickest_mixed_layer_angstrom": 0.0, "contact_atoms": 68, "contact_atoms_over_3.6_angstrom_from_the_semiconductors": 46, "structure_from_the_learned_potential": {"lattice_angstrom": [[0.0, 5.61, 0.0], [-11.336, -2.805, 0.0], [-5.263, 0.158, 38.601]], "species": ["Pt", "Pt", "Pt", "Pt", "Pt", "Pt", "Pt", "Pt", "Zn", "Zn", "Zn", "Zn", "Zn", "Zn", "Zn", "O", "O", "O", "O", "O", "O", "O", "Zn", "Zn", "Zn", "Zn", "Zn", "Zn", "Zn", "O", "O", "O", "O", "O", "O", "O", "Zn", "Zn", "Zn", "Zn", "Zn", "Zn", "Zn", "O", "O", "O", "O", "O", "O", "O", "Zn", "Zn", "Zn", "Zn", "Zn", "Zn", "Zn", "O", "O", "O", "O", "O", "O", "O", "Zn", "Zn", "Zn", "Zn", "Zn", "Zn", "Zn", "O", "O", "O", "O", "O", "O", "O", "Zn", "Zn", "Zn", "Zn", "Zn", "Zn", "Zn", "O", "O", "O", "O", "O", "O", "O", "Zn", "Zn", "Zn", "Zn", "Zn", "Zn", "Zn", "O", "O", "O", "O", "O", "O", "O", "Zn", "Zn", "Zn", "Zn", "Zn", "Zn", "Zn", "Zn", "Zn", "Zn", "Zn", "Zn", "O", "O", "O", "O", "O", "O", "O", "Zn", "Zn", "Zn", "Zn", "Zn", "Zn", "Zn", "O", "O", "O", "O", "O", "O", "O", "Zn", "Zn", "Zn", "Zn", "Zn", "Zn", "Zn", "Pt", "Pt", "Pt", "Pt", "Pt", "Pt", "Pt", "Pt", "Zn", "Zn", "Zn", "Zn", "Zn", "Zn", "Zn", "Zn", "Pt", "Pt", "Pt", "Pt", "Pt", "Pt", "Pt", "Pt", "Zn", "Zn", "Zn", "Zn", "Zn", "Zn", "Zn", "Zn", "Pt", "Pt", "Pt", "Pt", "Pt", "Pt", "Pt", "Pt", "Zn", "Zn", "Zn", "Zn", "Zn", "Zn", "Zn", "Zn"], "cartesian_positions_angstrom": [[-6.246, 1.455, -14.431], [-3.464, 1.456, -14.427], [-6.243, -1.358, -14.421], [-3.468, 4.253, -14.416], [-9.088, -1.343, -14.29], [-0.626, 4.266, -14.288], [-9.088, 1.447, -14.291], [-0.625, 1.448, -14.287], [-4.857, 2.833, -12.741], [-7.667, 2.86, -12.697], [-2.045, 2.861, -12.692], [-10.619, 2.863, -12.634], [-10.426, 0.059, -12.632], [-7.326, 0.061, -12.645], [-2.379, 0.062, -12.644], [-3.139, 0.004, -10.816], [-6.573, 0.004, -10.815], [-4.858, 2.816, -10.798], [-11.255, 2.792, -10.764], [-9.795, -0.013, -10.762], [-8.062, 2.798, -10.773], [-1.654, 2.798, -10.769], [-4.857, -0.876, -10.257], [-3.269, 1.849, -10.107], [-6.448, 1.85, -10.107], [-8.164, -0.959, -10.09], [-1.551, 4.651, -10.089], [-9.652, 1.833, -10.072], [-0.063, 1.833, -10.072], [-4.857, -0.914, -8.263], [-3.248, 1.872, -8.159], [-6.467, 1.872, -8.159], [-8.106, -0.938, -8.146], [-1.608, 4.672, -8.144], [-0.012, 1.863, -8.128], [-9.701, 1.863, -8.128], [-4.858, 2.845, -7.534], [-3.253, -0.007, -7.529], [-6.462, -0.007, -7.529], [-1.636, 2.801, -7.488], [-8.08, 2.801, -7.488], [-9.724, -0.01, -7.483], [-11.327, 2.795, -7.482], [-9.716, -0.001, -5.528], [-6.472, 0.0, -5.563], [-8.091, 2.806, -5.532], [-3.245, 0.0, -5.563], [-4.858, 2.815, -5.566], [-0.001, -0.001, -5.527], [-1.626, 2.806, -5.532], [-0.005, 1.871, -4.894], [-8.088, -0.932, -4.898], [-9.713, 1.871, -4.894], [-4.859, -0.934, -4.898], [-6.467, 1.867, -4.903], [-1.629, 4.678, -4.898], [-3.25, 1.867, -4.903], [0.0, 1.87, -2.929], [-8.097, -0.935, -2.929], [-9.716, 1.87, -2.929], [-4.858, -0.935, -2.929], [-6.478, 1.87, -2.929], [-1.619, 4.675, -2.929], [-3.239, 1.87, -2.929], [-9.716, 0.0, -2.296], [-6.478, 0.0, -2.296], [-8.097, 2.805, -2.296], [-3.239, 0.0, -2.296], [-4.858, 2.805, -2.296], [0.0, 0.0, -2.296], [-1.619, 2.805, -2.296], [-9.716, 0.0, -0.316], [-6.478, 0.0, -0.316], [-8.097, 2.805, -0.316], [-3.239, 0.0, -0.316], [-4.858, 2.805, -0.316], [0.0, 0.0, -0.316], [-1.619, 2.805, -0.316], [0.0, 1.87, 0.316], [-8.097, -0.935, 0.316], [-9.716, 1.87, 0.316], [-4.858, -0.935, 0.316], [-6.478, 1.87, 0.316], [-1.619, 4.675, 0.316], [-3.239, 1.87, 0.316], [0.0, 1.87, 2.296], [-8.097, -0.935, 2.296], [-9.716, 1.87, 2.296], [-4.858, -0.935, 2.296], [-6.478, 1.87, 2.296], [-1.619, 4.675, 2.296], [-3.239, 1.87, 2.296], [-9.716, 0.0, 2.929], [-6.478, 0.0, 2.929], [-8.097, 2.805, 2.929], [-3.239, 0.0, 2.929], [-4.858, 2.805, 2.929], [0.0, 0.0, 2.929], [-1.619, 2.805, 2.929], [-9.724, -0.011, 4.955], [-6.482, -0.001, 4.934], [-8.094, 2.806, 4.934], [-3.23, 0.013, 4.904], [-4.85, 2.793, 4.949], [-0.012, 0.014, 4.907], [-1.618, 2.802, 4.971], [-0.003, 1.845, 5.549], [-8.093, -0.94, 5.51], [-9.739, 1.884, 5.457], [-4.837, -0.924, 5.456], [-6.482, 1.866, 5.504], [-1.621, 4.7, 5.497], [-3.238, 1.845, 5.544], [-1.629, 2.865, 7.899], [-4.865, 2.867, 7.963], [-6.389, -0.04, 8.057], [-8.173, 2.756, 8.063], [-9.711, 0.066, 7.95], [-1.619, 4.735, 7.487], [-9.782, 1.912, 7.452], [-3.248, 1.813, 7.597], [-8.077, -0.938, 7.556], [-6.493, 1.867, 7.543], [0.002, 1.815, 7.609], [-4.787, -0.898, 7.449], [-3.217, -0.121, 8.313], [-11.356, 2.674, 8.318], [-6.388, 1.907, 10.158], [-8.177, -0.891, 10.118], [-3.178, 1.979, 10.056], [-0.052, 1.979, 10.024], [-4.466, 0.121, 11.865], [-3.201, 0.103, 10.282], [-9.754, 0.146, 10.003], [-1.617, 3.039, 9.963], [-6.488, 0.026, 10.084], [-4.816, 2.945, 10.004], [-0.047, 0.107, 10.287], [-8.072, 2.835, 10.088], [-1.626, 0.084, 11.69], [-10.133, 2.926, 11.873], [-10.052, 0.274, 12.016], [-1.616, 3.069, 11.993], [-7.23, 0.213, 12.174], [-4.531, 3.088, 12.014], [-7.378, 3.028, 12.172], [-0.224, 4.431, 13.636], [-0.226, 1.585, 13.531], [-3.022, 4.433, 13.629], [-3.022, 1.586, 13.521], [-8.758, 1.618, 13.743], [-8.773, -1.193, 13.68], [-5.833, -1.187, 13.736], [-5.818, 1.612, 13.658], [-1.624, 2.992, 15.406], [-4.401, 2.998, 15.439], [-7.283, 3.017, 15.454], [-10.172, 3.036, 15.464], [-1.624, 0.234, 15.413], [-4.415, 0.233, 15.446], [-7.298, 0.215, 15.455], [-10.184, 0.195, 15.458], [-3.029, 4.418, 17.178], [-5.86, -1.191, 17.166], [-8.712, -1.191, 17.192], [-0.223, 1.614, 17.213], [-3.029, 1.614, 17.201], [-5.86, 1.615, 17.185], [-8.711, 1.614, 17.176], [-0.223, 4.418, 17.19], [-1.64, 3.024, 18.972], [-4.456, 3.024, 18.958], [-7.273, 3.018, 18.946], [-10.123, 3.01, 18.954], [-1.639, 0.204, 18.973], [-4.455, 0.206, 18.958], [-7.271, 0.212, 18.943], [-10.122, 0.218, 18.955], [-3.052, 4.417, 20.748], [-5.861, -1.192, 20.736], [-8.688, -1.19, 20.696], [-0.212, 1.614, 20.7], [-3.052, 1.613, 20.736], [-5.861, 1.613, 20.732], [-8.687, 1.609, 20.701], [-0.212, 4.414, 20.712], [-1.638, 3.012, 22.478], [-4.468, 3.016, 22.525], [-7.278, 3.018, 22.478], [-10.115, 3.018, 22.405], [-1.628, 0.215, 22.48], [-4.446, 0.214, 22.525], [-7.267, 0.21, 22.478], [-10.116, 0.206, 22.442]]}, "structure_relaxed_in_r2scan": {"lattice_angstrom": [[0.0, 5.61, 0.0], [-11.336, -2.805, 0.0], [-5.267, 0.166, 38.595]], "species": ["Pt", "Pt", "Pt", "Pt", "Pt", "Pt", "Pt", "Pt", "Zn", "Zn", "Zn", "Zn", "Zn", "Zn", "Zn", "O", "O", "O", "O", "O", "O", "O", "Zn", "Zn", "Zn", "Zn", "Zn", "Zn", "Zn", "O", "O", "O", "O", "O", "O", "O", "Zn", "Zn", "Zn", "Zn", "Zn", "Zn", "Zn", "O", "O", "O", "O", "O", "O", "O", "Zn", "Zn", "Zn", "Zn", "Zn", "Zn", "Zn", "O", "O", "O", "O", "O", "O", "O", "Zn", "Zn", "Zn", "Zn", "Zn", "Zn", "Zn", "O", "O", "O", "O", "O", "O", "O", "Zn", "Zn", "Zn", "Zn", "Zn", "Zn", "Zn", "O", "O", "O", "O", "O", "O", "O", "Zn", "Zn", "Zn", "Zn", "Zn", "Zn", "Zn", "O", "O", "O", "O", "O", "O", "O", "Zn", "Zn", "Zn", "Zn", "Zn", "Zn", "Zn", "Zn", "Zn", "Zn", "Zn", "Zn", "O", "O", "O", "O", "O", "O", "O", "Zn", "Zn", "Zn", "Zn", "Zn", "Zn", "Zn", "O", "O", "O", "O", "O", "O", "O", "Zn", "Zn", "Zn", "Zn", "Zn", "Zn", "Zn", "Pt", "Pt", "Pt", "Pt", "Pt", "Pt", "Pt", "Pt", "Zn", "Zn", "Zn", "Zn", "Zn", "Zn", "Zn", "Zn", "Pt", "Pt", "Pt", "Pt", "Pt", "Pt", "Pt", "Pt", "Zn", "Zn", "Zn", "Zn", "Zn", "Zn", "Zn", "Zn", "Pt", "Pt", "Pt", "Pt", "Pt", "Pt", "Pt", "Pt", "Zn", "Zn", "Zn", "Zn", "Zn", "Zn", "Zn", "Zn"], "cartesian_positions_angstrom": [[-6.243, 1.448, -14.425], [-3.468, 1.45, -14.424], [-6.24, -1.366, -14.412], [-3.474, 4.246, -14.41], [-9.082, -1.352, -14.275], [-0.631, 4.259, -14.276], [-9.084, 1.443, -14.278], [-0.628, 1.444, -14.276], [-4.856, 2.819, -12.751], [-7.667, 2.848, -12.703], [-2.044, 2.852, -12.702], [-10.629, 2.854, -12.645], [-10.42, 0.051, -12.645], [-7.328, 0.055, -12.66], [-2.386, 0.054, -12.66], [-3.131, 0.006, -10.809], [-6.583, 0.006, -10.808], [-4.858, 2.814, -10.795], [-11.244, 2.798, -10.747], [-9.808, -0.008, -10.745], [-8.053, 2.803, -10.756], [-1.663, 2.803, -10.756], [-4.857, -0.874, -10.287], [-3.271, 1.851, -10.11], [-6.446, 1.851, -10.11], [-8.172, -0.954, -10.096], [-1.543, 4.655, -10.096], [-9.645, 1.838, -10.078], [-0.07, 1.838, -10.078], [-4.857, -0.914, -8.268], [-3.25, 1.871, -8.151], [-6.466, 1.871, -8.151], [-8.109, -0.938, -8.139], [-1.606, 4.671, -8.139], [-0.017, 1.863, -8.121], [-9.698, 1.863, -8.121], [-4.858, 2.848, -7.542], [-3.254, -0.01, -7.54], [-6.461, -0.01, -7.54], [-1.638, 2.802, -7.493], [-8.078, 2.802, -7.493], [-9.726, -0.01, -7.489], [-11.325, 2.795, -7.489], [-9.717, -0.003, -5.525], [-6.471, -0.002, -5.563], [-8.089, 2.804, -5.528], [-3.245, -0.002, -5.562], [-4.858, 2.816, -5.565], [0.0, -0.003, -5.524], [-1.627, 2.804, -5.528], [-0.005, 1.87, -4.898], [-8.088, -0.931, -4.903], [-9.712, 1.87, -4.898], [-4.858, -0.934, -4.903], [-6.466, 1.866, -4.909], [-1.629, 4.678, -4.903], [-3.251, 1.866, -4.908], [0.0, 1.87, -2.929], [-8.097, -0.935, -2.929], [-9.716, 1.87, -2.929], [-4.858, -0.935, -2.929], [-6.478, 1.87, -2.929], [-1.619, 4.675, -2.929], [-3.239, 1.87, -2.929], [-9.716, 0.0, -2.296], [-6.478, 0.0, -2.296], [-8.097, 2.805, -2.296], [-3.239, 0.0, -2.296], [-4.858, 2.805, -2.296], [0.0, 0.0, -2.296], [-1.619, 2.805, -2.296], [-9.716, 0.0, -0.316], [-6.478, 0.0, -0.316], [-8.097, 2.805, -0.316], [-3.239, 0.0, -0.316], [-4.858, 2.805, -0.316], [0.0, 0.0, -0.316], [-1.619, 2.805, -0.316], [0.0, 1.87, 0.316], [-8.097, -0.935, 0.316], [-9.716, 1.87, 0.316], [-4.858, -0.935, 0.316], [-6.478, 1.87, 0.316], [-1.619, 4.675, 0.316], [-3.239, 1.87, 0.316], [0.0, 1.87, 2.296], [-8.097, -0.935, 2.296], [-9.716, 1.87, 2.296], [-4.858, -0.935, 2.296], [-6.478, 1.87, 2.296], [-1.619, 4.675, 2.296], [-3.239, 1.87, 2.296], [-9.716, 0.0, 2.929], [-6.478, 0.0, 2.929], [-8.097, 2.805, 2.929], [-3.239, 0.0, 2.929], [-4.858, 2.805, 2.929], [0.0, 0.0, 2.929], [-1.619, 2.805, 2.929], [-9.727, -0.013, 4.941], [-6.48, -0.001, 4.922], [-8.095, 2.805, 4.921], [-3.227, 0.015, 4.894], [-4.847, 2.792, 4.938], [-0.013, 0.016, 4.894], [-1.62, 2.801, 4.963], [-0.003, 1.844, 5.562], [-8.092, -0.938, 5.515], [-9.741, 1.884, 5.458], [-4.834, -0.923, 5.459], [-6.481, 1.867, 5.51], [-1.62, 4.701, 5.504], [-3.238, 1.843, 5.561], [-1.624, 2.866, 7.915], [-4.87, 2.873, 7.976], [-6.384, -0.038, 8.063], [-8.181, 2.76, 8.065], [-9.705, 0.07, 7.967], [-1.619, 4.734, 7.488], [-9.79, 1.913, 7.443], [-3.247, 1.81, 7.608], [-8.074, -0.934, 7.545], [-6.496, 1.871, 7.536], [0.005, 1.812, 7.612], [-4.781, -0.896, 7.442], [-3.217, -0.133, 8.333], [-11.357, 2.668, 8.334], [-6.411, 1.906, 10.181], [-8.154, -0.895, 10.143], [-3.191, 1.976, 10.063], [-0.042, 1.979, 10.044], [-4.468, 0.109, 11.885], [-3.197, 0.1, 10.3], [-9.739, 0.138, 10.003], [-1.618, 3.028, 9.969], [-6.467, 0.023, 10.074], [-4.829, 2.94, 10.006], [-0.049, 0.104, 10.3], [-8.095, 2.831, 10.074], [-1.622, 0.07, 11.695], [-10.121, 2.917, 11.891], [-10.042, 0.288, 12.033], [-1.62, 3.083, 12.004], [-7.231, 0.215, 12.211], [-4.54, 3.095, 12.035], [-7.371, 3.024, 12.21], [-0.226, 4.432, 13.645], [-0.229, 1.586, 13.517], [-3.022, 4.432, 13.643], [-3.018, 1.584, 13.509], [-8.756, 1.62, 13.77], [-8.775, -1.189, 13.687], [-5.834, -1.186, 13.766], [-5.814, 1.614, 13.673], [-1.623, 2.988, 15.418], [-4.398, 2.991, 15.454], [-7.284, 3.016, 15.473], [-10.174, 3.042, 15.468], [-1.624, 0.239, 15.417], [-4.412, 0.238, 15.455], [-7.3, 0.214, 15.472], [-10.185, 0.19, 15.468], [-3.034, 4.419, 17.184], [-5.863, -1.191, 17.184], [-8.714, -1.191, 17.207], [-0.223, 1.615, 17.221], [-3.028, 1.613, 17.213], [-5.86, 1.614, 17.2], [-8.714, 1.615, 17.19], [-0.222, 4.42, 17.191], [-1.64, 3.027, 18.974], [-4.456, 3.022, 18.967], [-7.274, 3.016, 18.957], [-10.125, 3.009, 18.964], [-1.64, 0.2, 18.98], [-4.455, 0.206, 18.968], [-7.274, 0.213, 18.952], [-10.126, 0.218, 18.961], [-3.053, 4.417, 20.756], [-5.861, -1.188, 20.745], [-8.69, -1.189, 20.708], [-0.219, 1.614, 20.709], [-3.054, 1.615, 20.745], [-5.862, 1.615, 20.746], [-8.69, 1.611, 20.711], [-0.217, 4.414, 20.721], [-1.644, 3.01, 22.481], [-4.468, 3.016, 22.531], [-7.273, 3.019, 22.476], [-10.121, 3.019, 22.4], [-1.64, 0.214, 22.478], [-4.448, 0.213, 22.532], [-7.266, 0.209, 22.481], [-10.119, 0.205, 22.443]]}}, {"contact_face": "(100)", "contact_strains_percent": [-1.7, -6.7], "area_angstrom2": 36.3, "formula": "O36Pt16Zn55", "electron_barrier_eV": -0.37, "hole_barrier_eV": 2.87, "interface_energy_J_per_m2": 1.31, "rough_electron_barrier_at_the_opposite_face_eV": 0.25, "k_mesh": [6, 6, 1], "largest_force_eV_per_angstrom": 0.108, "relaxation_settled": true, "thickest_mixed_layer_angstrom": 0.0, "contact_atoms": 35, "contact_atoms_over_3.6_angstrom_from_the_semiconductors": 24, "structure_from_the_learned_potential": {"lattice_angstrom": [[6.478, 0.0, 0.0], [-3.239, 5.61, 0.0], [-2.345, 3.032, 37.191]], "species": ["Zn", "Zn", "Zn", "Zn", "Pt", "Pt", "Pt", "Pt", "Zn", "Zn", "Zn", "Zn", "O", "O", "O", "O", "Zn", "Zn", "Zn", "Zn", "O", "O", "O", "O", "Zn", "Zn", "Zn", "Zn", "O", "O", "O", "O", "Zn", "Zn", "Zn", "Zn", "O", "O", "O", "O", "Zn", "Zn", "Zn", "Zn", "O", "O", "O", "O", "Zn", "Zn", "Zn", "Zn", "O", "O", "O", "O", "Zn", "Zn", "Zn", "Zn", "O", "O", "O", "O", "Zn", "Zn", "Zn", "Zn", "Zn", "Zn", "O", "O", "O", "O", "Zn", "Zn", "Zn", "Zn", "O", "O", "O", "O", "Zn", "Zn", "Zn", "Zn", "Zn", "Pt", "Pt", "Pt", "Pt", "Zn", "Zn", "Zn", "Zn", "Pt", "Pt", "Pt", "Pt", "Zn", "Zn", "Zn", "Zn", "Pt", "Pt", "Pt", "Pt"], "cartesian_positions_angstrom": [[-0.804, 2.889, -15.726], [5.665, 0.088, -15.728], [2.427, 0.088, -15.726], [2.434, 2.894, -15.726], [4.049, 1.486, -14.174], [0.811, 4.291, -14.174], [0.812, 1.486, -14.174], [-2.426, 4.291, -14.175], [2.354, 2.899, -12.666], [2.508, 0.092, -12.664], [5.747, 0.092, -12.665], [-0.886, 2.897, -12.666], [3.118, 0.012, -10.766], [1.744, 2.816, -10.767], [-1.495, 2.816, -10.767], [6.357, 0.012, -10.767], [1.5, 4.666, -10.112], [3.362, 1.861, -10.111], [-1.739, 4.666, -10.111], [0.123, 1.861, -10.112], [3.272, 1.87, -8.153], [1.589, 4.675, -8.153], [-1.65, 4.675, -8.153], [0.034, 1.87, -8.153], [-0.031, 5.61, -7.506], [-1.587, 2.805, -7.506], [3.208, 5.61, -7.506], [1.652, 2.805, -7.506], [-0.008, 0.002, -5.54], [4.866, 2.806, -5.541], [-0.008, 5.611, -5.541], [1.627, 2.806, -5.541], [1.612, 4.675, -4.9], [3.246, 1.87, -4.9], [-1.627, 4.675, -4.9], [0.007, 1.87, -4.9], [1.619, 4.675, -2.929], [3.239, 1.87, -2.929], [-1.619, 4.675, -2.929], [0.0, 1.87, -2.929], [0.0, 0.0, -2.296], [4.858, 2.805, -2.296], [0.0, 5.61, -2.296], [1.619, 2.805, -2.296], [0.0, 0.0, -0.316], [4.858, 2.805, -0.316], [0.0, 5.61, -0.316], [1.619, 2.805, -0.316], [1.619, 4.675, 0.316], [3.239, 1.87, 0.316], [-1.619, 4.675, 0.316], [0.0, 1.87, 0.316], [1.619, 4.675, 2.296], [3.239, 1.87, 2.296], [-1.619, 4.675, 2.296], [0.0, 1.87, 2.296], [0.0, 0.0, 2.929], [4.858, 2.805, 2.929], [0.0, 5.61, 2.929], [1.619, 2.805, 2.929], [-0.002, 0.004, 4.928], [4.859, 2.805, 4.931], [-0.004, 5.605, 4.908], [1.607, 2.805, 4.933], [1.612, 4.683, 5.51], [3.234, 1.857, 5.488], [-1.616, 4.68, 5.511], [-0.007, 1.864, 5.538], [6.48, -0.048, 8.106], [1.64, 2.82, 8.023], [3.225, 1.835, 7.483], [-1.604, 4.693, 7.515], [-0.015, 1.852, 7.576], [1.603, 4.697, 7.516], [4.804, 2.82, 8.037], [3.237, 0.003, 8.191], [-0.047, 1.893, 10.339], [1.642, 4.581, 10.887], [4.761, 2.818, 10.037], [0.0, 5.634, 10.211], [-3.227, 5.552, 10.164], [1.626, 2.824, 10.019], [-1.61, 4.566, 10.927], [3.18, 1.978, 10.858], [0.091, 5.783, 12.521], [0.079, 3.102, 12.583], [0.066, 0.462, 12.465], [-1.682, 4.495, 13.735], [1.854, 1.752, 13.749], [4.812, 1.747, 13.804], [1.834, 4.492, 13.752], [0.091, 0.385, 15.327], [0.087, 3.119, 15.323], [3.314, 0.248, 15.336], [3.318, 3.125, 15.391], [-1.541, 4.523, 16.856], [1.708, 4.524, 16.856], [1.706, 1.715, 16.87], [4.938, 1.715, 16.871], [0.084, 3.122, 18.388], [3.323, 3.12, 18.404], [3.323, 0.313, 18.396], [0.083, 0.315, 18.396], [-1.532, 4.521, 19.911], [1.702, 4.521, 19.912], [1.701, 1.715, 19.916], [4.946, 1.716, 19.917]]}, "structure_relaxed_in_r2scan": {"lattice_angstrom": [[6.478, 0.0, 0.0], [-3.239, 5.61, 0.0], [-2.348, 3.036, 37.247]], "species": ["Zn", "Zn", "Zn", "Zn", "Pt", "Pt", "Pt", "Pt", "Zn", "Zn", "Zn", "Zn", "O", "O", "O", "O", "Zn", "Zn", "Zn", "Zn", "O", "O", "O", "O", "Zn", "Zn", "Zn", "Zn", "O", "O", "O", "O", "Zn", "Zn", "Zn", "Zn", "O", "O", "O", "O", "Zn", "Zn", "Zn", "Zn", "O", "O", "O", "O", "Zn", "Zn", "Zn", "Zn", "O", "O", "O", "O", "Zn", "Zn", "Zn", "Zn", "O", "O", "O", "O", "Zn", "Zn", "Zn", "Zn", "Zn", "Zn", "O", "O", "O", "O", "Zn", "Zn", "Zn", "Zn", "O", "O", "O", "O", "Zn", "Zn", "Zn", "Zn", "Zn", "Pt", "Pt", "Pt", "Pt", "Zn", "Zn", "Zn", "Zn", "Pt", "Pt", "Pt", "Pt", "Zn", "Zn", "Zn", "Zn", "Pt", "Pt", "Pt", "Pt"], "cartesian_positions_angstrom": [[-0.802, 2.888, -15.732], [5.665, 0.078, -15.723], [2.428, 0.079, -15.73], [2.438, 2.89, -15.733], [4.05, 1.486, -14.155], [0.811, 4.288, -14.164], [0.813, 1.481, -14.165], [-2.424, 4.286, -14.156], [2.339, 2.887, -12.666], [2.518, 0.082, -12.668], [5.757, 0.082, -12.669], [-0.89, 2.892, -12.664], [3.094, 0.018, -10.737], [1.765, 2.82, -10.736], [-1.472, 2.82, -10.736], [6.332, 0.017, -10.739], [1.476, 4.668, -10.122], [3.382, 1.864, -10.119], [-1.763, 4.668, -10.123], [0.144, 1.862, -10.118], [3.281, 1.868, -8.142], [1.58, 4.673, -8.145], [-1.659, 4.673, -8.145], [0.042, 1.868, -8.142], [-0.038, 5.609, -7.518], [-1.578, 2.805, -7.517], [3.201, 5.608, -7.517], [1.661, 2.805, -7.517], [-0.011, 0.0, -5.537], [4.868, 2.806, -5.537], [-0.011, 5.61, -5.538], [1.629, 2.806, -5.537], [1.608, 4.676, -4.909], [3.248, 1.871, -4.909], [-1.63, 4.676, -4.909], [0.009, 1.871, -4.909], [1.619, 4.675, -2.929], [3.239, 1.87, -2.929], [-1.619, 4.675, -2.929], [0.0, 1.87, -2.929], [0.0, 0.0, -2.296], [4.858, 2.805, -2.296], [0.0, 5.61, -2.296], [1.619, 2.805, -2.296], [0.0, 0.0, -0.316], [4.858, 2.805, -0.316], [0.0, 5.61, -0.316], [1.619, 2.805, -0.316], [1.619, 4.675, 0.316], [3.239, 1.87, 0.316], [-1.619, 4.675, 0.316], [0.0, 1.87, 0.316], [1.619, 4.675, 2.296], [3.239, 1.87, 2.296], [-1.619, 4.675, 2.296], [0.0, 1.87, 2.296], [0.0, 0.0, 2.929], [4.858, 2.805, 2.929], [0.0, 5.61, 2.929], [1.619, 2.805, 2.929], [-0.004, 0.004, 4.908], [4.858, 2.807, 4.912], [-0.004, 5.605, 4.889], [1.604, 2.807, 4.913], [1.61, 4.686, 5.519], [3.231, 1.86, 5.494], [-1.618, 4.684, 5.518], [-0.009, 1.866, 5.546], [6.477, -0.04, 8.123], [1.638, 2.823, 8.036], [3.223, 1.837, 7.466], [-1.606, 4.699, 7.497], [-0.02, 1.858, 7.551], [1.597, 4.703, 7.5], [4.801, 2.826, 8.048], [3.233, 0.009, 8.208], [-0.044, 1.897, 10.396], [1.655, 4.582, 10.9], [4.754, 2.817, 10.023], [-0.004, 5.622, 10.206], [-3.222, 5.544, 10.143], [1.641, 2.825, 10.007], [-1.616, 4.559, 10.939], [3.185, 1.965, 10.855], [0.09, 5.779, 12.536], [0.083, 3.096, 12.592], [0.079, 0.501, 12.485], [-1.695, 4.488, 13.736], [1.869, 1.744, 13.799], [4.807, 1.745, 13.818], [1.86, 4.482, 13.713], [0.08, 0.378, 15.339], [0.087, 3.112, 15.341], [3.331, 0.243, 15.355], [3.32, 3.127, 15.418], [-1.532, 4.524, 16.875], [1.701, 4.524, 16.89], [1.695, 1.711, 16.891], [4.947, 1.711, 16.913], [0.084, 3.124, 18.441], [3.322, 3.118, 18.442], [3.317, 0.304, 18.451], [0.09, 0.315, 18.45], [-1.54, 4.517, 19.992], [1.713, 4.52, 19.985], [1.705, 1.718, 19.988], [4.938, 1.714, 19.982]]}}, {"contact_face": "(001)", "contact_strains_percent": [1.9, -6.2], "area_angstrom2": 54.5, "formula": "O54Pt28Zn85", "electron_barrier_eV": -0.33, "hole_barrier_eV": 2.83, "interface_energy_J_per_m2": 1.48, "rough_electron_barrier_at_the_opposite_face_eV": 0.08, "k_mesh": [4, 4, 1], "largest_force_eV_per_angstrom": 0.047, "relaxation_settled": true, "thickest_mixed_layer_angstrom": 0.0, "contact_atoms": 59, "contact_atoms_over_3.6_angstrom_from_the_semiconductors": 42, "structure_from_the_learned_potential": {"lattice_angstrom": [[-6.478, 0.0, 0.0], [1.619, -8.415, 0.0], [-0.633, 0.941, 38.9]], "species": ["Pt", "Pt", "Pt", "Pt", "Pt", "Pt", "Pt", "Zn", "Zn", "Zn", "Zn", "Zn", "Zn", "O", "O", "O", "O", "O", "O", "Zn", "Zn", "Zn", "Zn", "Zn", "Zn", "O", "O", "O", "O", "O", "O", "Zn", "Zn", "Zn", "Zn", "Zn", "Zn", "O", "O", "O", "O", "O", "O", "Zn", "Zn", "Zn", "Zn", "Zn", "Zn", "O", "O", "O", "O", "O", "O", "Zn", "Zn", "Zn", "Zn", "Zn", "Zn", "O", "O", "O", "O", "O", "O", "Zn", "Zn", "Zn", "Zn", "Zn", "Zn", "O", "O", "O", "O", "O", "O", "Zn", "Zn", "Zn", "Zn", "Zn", "Zn", "O", "O", "O", "O", "O", "O", "Zn", "Zn", "Zn", "Zn", "Zn", "Zn", "Zn", "Zn", "Zn", "O", "O", "O", "O", "O", "Zn", "O", "Zn", "Zn", "Zn", "Zn", "Zn", "Zn", "O", "O", "O", "O", "O", "O", "Zn", "Zn", "Zn", "Zn", "Zn", "Zn", "Pt", "Pt", "Pt", "Pt", "Pt", "Pt", "Pt", "Zn", "Zn", "Zn", "Zn", "Zn", "Zn", "Zn", "Pt", "Pt", "Pt", "Pt", "Pt", "Pt", "Pt", "Zn", "Zn", "Zn", "Zn", "Zn", "Zn", "Zn", "Pt", "Pt", "Pt", "Pt", "Pt", "Pt", "Pt", "Zn", "Zn", "Zn", "Zn", "Zn", "Zn", "Zn"], "cartesian_positions_angstrom": [[-2.814, -3.64, -14.492], [-5.334, -4.826, -14.491], [-1.425, -6.019, -14.425], [-0.247, -2.447, -14.421], [-4.179, -1.238, -14.342], [-3.967, -7.219, -14.334], [-1.646, -0.024, -14.273], [-4.866, -3.076, -12.723], [-3.26, -5.383, -12.707], [-6.216, -0.569, -12.658], [-1.948, -7.901, -12.655], [-2.06, -2.147, -12.655], [0.366, -6.317, -12.653], [0.069, -5.679, -10.811], [-1.681, -2.722, -10.808], [-4.882, -2.837, -10.79], [-6.435, -0.047, -10.771], [-1.649, -8.359, -10.763], [-3.205, -5.574, -10.769], [-0.071, -3.766, -10.226], [-4.778, -6.582, -10.101], [-3.242, -3.713, -10.094], [-1.628, -0.863, -10.091], [-4.819, -0.978, -10.085], [-1.583, -6.491, -10.083], [-0.022, -3.746, -8.242], [-4.839, -6.549, -8.154], [-1.62, -0.921, -8.147], [-3.244, -3.735, -8.149], [-4.851, -0.946, -8.14], [-1.611, -6.535, -8.14], [-4.891, -2.828, -7.519], [-1.613, -2.804, -7.519], [0.018, -5.595, -7.518], [-6.47, -0.002, -7.492], [-3.231, -5.602, -7.489], [-1.622, -8.409, -7.488], [-3.237, -5.606, -5.533], [-4.867, -2.808, -5.556], [0.005, -5.604, -5.556], [-1.618, -2.804, -5.556], [-1.62, -8.412, -5.532], [0.001, 0.001, -5.536], [-4.858, -6.542, -4.896], [-0.005, -3.74, -4.895], [-1.613, -6.54, -4.897], [-3.242, -3.732, -4.9], [-4.859, -0.941, -4.897], [-1.619, -0.938, -4.897], [-4.858, -6.545, -2.929], [0.0, -3.74, -2.929], [-1.619, -6.545, -2.929], [-3.239, -3.74, -2.929], [-4.858, -0.935, -2.929], [-1.619, -0.935, -2.929], [-3.239, -5.61, -2.296], [-4.858, -2.805, -2.296], [0.0, -5.61, -2.296], [-1.619, -2.805, -2.296], [-1.619, -8.415, -2.296], [0.0, 0.0, -2.296], [-3.239, -5.61, -0.316], [-4.858, -2.805, -0.316], [0.0, -5.61, -0.316], [-1.619, -2.805, -0.316], [-1.619, -8.415, -0.316], [0.0, 0.0, -0.316], [-4.858, -6.545, 0.316], [0.0, -3.74, 0.316], [-1.619, -6.545, 0.316], [-3.239, -3.74, 0.316], [-4.858, -0.935, 0.316], [-1.619, -0.935, 0.316], [-4.858, -6.545, 2.296], [0.0, -3.74, 2.296], [-1.619, -6.545, 2.296], [-3.239, -3.74, 2.296], [-4.858, -0.935, 2.296], [-1.619, -0.935, 2.296], [-3.239, -5.61, 2.929], [-4.858, -2.805, 2.929], [0.0, -5.61, 2.929], [-1.619, -2.805, 2.929], [-1.619, -8.415, 2.929], [0.0, 0.0, 2.929], [-3.248, -5.619, 4.96], [-4.83, -2.795, 4.937], [0.008, -5.62, 4.928], [-1.62, -2.795, 4.94], [-1.634, -8.422, 4.896], [-0.023, 0.003, 4.932], [-4.872, -6.561, 5.553], [0.015, -3.74, 5.448], [-1.61, -6.576, 5.484], [-3.225, -3.747, 5.517], [-4.867, -0.91, 5.506], [-1.651, -0.914, 5.524], [-3.172, -5.715, 7.971], [-1.522, -2.74, 7.988], [-0.049, -0.102, 8.137], [-4.876, -0.877, 7.495], [-1.576, -6.634, 7.477], [-3.176, -3.773, 7.599], [-4.889, -6.572, 7.613], [0.047, -3.727, 7.451], [-4.837, -2.741, 7.993], [-1.715, -0.891, 7.527], [-0.087, -5.571, 8.068], [-1.694, -8.412, 8.348], [-3.045, -3.846, 10.018], [-4.882, -6.516, 10.045], [-1.818, -0.938, 10.906], [0.281, -3.58, 10.693], [-4.64, -2.737, 9.975], [0.029, -5.437, 10.058], [-1.455, -2.747, 10.043], [-6.702, -0.002, 10.137], [-3.437, -0.069, 10.305], [-3.133, -5.759, 10.066], [-4.444, -1.433, 11.472], [-2.345, -7.025, 11.613], [-0.094, -5.755, 12.063], [-3.995, -4.561, 12.221], [1.504, -8.105, 12.132], [-1.628, -3.244, 12.221], [-4.785, -0.254, 13.703], [-3.486, -2.584, 13.702], [0.485, -3.804, 13.544], [-0.675, -7.593, 13.603], [-2.062, -5.213, 13.704], [-4.616, -6.322, 13.826], [-0.884, -1.448, 13.749], [1.29, -8.111, 15.578], [-2.621, -6.918, 15.558], [-0.092, -5.687, 15.461], [-5.436, -2.082, 15.494], [-2.849, -0.874, 15.542], [-4.028, -4.447, 15.496], [-1.488, -3.311, 15.471], [-4.833, -0.3, 17.32], [-0.662, -7.485, 17.32], [-4.595, -6.275, 17.297], [-3.45, -2.694, 17.301], [-0.909, -1.511, 17.312], [-2.043, -5.079, 17.288], [0.489, -3.891, 17.284], [1.304, -8.1, 19.089], [-2.634, -6.88, 19.091], [-0.082, -5.677, 19.106], [-5.411, -2.104, 19.118], [-2.863, -0.893, 19.105], [-4.018, -4.485, 19.116], [-1.48, -3.296, 19.124], [-4.817, -0.27, 20.893], [-0.66, -7.496, 20.891], [-4.602, -6.309, 20.9], [-3.433, -2.682, 20.924], [-0.887, -1.475, 20.907], [-2.056, -5.105, 20.915], [0.488, -3.901, 20.927], [1.313, -8.088, 22.729], [-2.636, -6.907, 22.726], [-0.098, -5.744, 22.714], [-5.392, -2.05, 22.667], [-2.841, -0.836, 22.71], [-4.028, -4.527, 22.668], [-1.47, -3.287, 22.692]]}, "structure_relaxed_in_r2scan": {"lattice_angstrom": [[-6.478, 0.0, 0.0], [1.619, -8.415, 0.0], [-0.645, 0.945, 38.88]], "species": ["Pt", "Pt", "Pt", "Pt", "Pt", "Pt", "Pt", "Zn", "Zn", "Zn", "Zn", "Zn", "Zn", "O", "O", "O", "O", "O", "O", "Zn", "Zn", "Zn", "Zn", "Zn", "Zn", "O", "O", "O", "O", "O", "O", "Zn", "Zn", "Zn", "Zn", "Zn", "Zn", "O", "O", "O", "O", "O", "O", "Zn", "Zn", "Zn", "Zn", "Zn", "Zn", "O", "O", "O", "O", "O", "O", "Zn", "Zn", "Zn", "Zn", "Zn", "Zn", "O", "O", "O", "O", "O", "O", "Zn", "Zn", "Zn", "Zn", "Zn", "Zn", "O", "O", "O", "O", "O", "O", "Zn", "Zn", "Zn", "Zn", "Zn", "Zn", "O", "O", "O", "O", "O", "O", "Zn", "Zn", "Zn", "Zn", "Zn", "Zn", "Zn", "Zn", "Zn", "O", "O", "O", "O", "O", "Zn", "O", "Zn", "Zn", "Zn", "Zn", "Zn", "Zn", "O", "O", "O", "O", "O", "O", "Zn", "Zn", "Zn", "Zn", "Zn", "Zn", "Pt", "Pt", "Pt", "Pt", "Pt", "Pt", "Pt", "Zn", "Zn", "Zn", "Zn", "Zn", "Zn", "Zn", "Pt", "Pt", "Pt", "Pt", "Pt", "Pt", "Pt", "Zn", "Zn", "Zn", "Zn", "Zn", "Zn", "Zn", "Pt", "Pt", "Pt", "Pt", "Pt", "Pt", "Pt", "Zn", "Zn", "Zn", "Zn", "Zn", "Zn", "Zn"], "cartesian_positions_angstrom": [[-2.81, -3.639, -14.464], [-5.34, -4.824, -14.46], [-1.432, -6.014, -14.398], [-0.248, -2.447, -14.401], [-4.182, -1.231, -14.326], [-3.968, -7.221, -14.309], [-1.648, -0.022, -14.246], [-4.846, -3.06, -12.729], [-3.284, -5.388, -12.71], [-6.22, -0.567, -12.655], [-1.944, -7.906, -12.652], [-2.053, -2.131, -12.659], [0.361, -6.327, -12.655], [0.071, -5.689, -10.786], [-1.689, -2.721, -10.784], [-4.888, -2.845, -10.77], [-6.432, -0.055, -10.733], [-1.66, -8.355, -10.724], [-3.205, -5.568, -10.748], [-0.078, -3.769, -10.256], [-4.771, -6.585, -10.105], [-3.248, -3.711, -10.093], [-1.632, -0.858, -10.096], [-4.821, -0.988, -10.082], [-1.586, -6.49, -10.083], [-0.026, -3.748, -8.235], [-4.837, -6.551, -8.139], [-1.622, -0.92, -8.13], [-3.248, -3.735, -8.13], [-4.851, -0.951, -8.118], [-1.612, -6.534, -8.12], [-4.897, -2.833, -7.528], [-1.613, -2.803, -7.533], [0.021, -5.594, -7.532], [-6.47, -0.005, -7.502], [-3.23, -5.602, -7.495], [-1.623, -8.409, -7.496], [-3.236, -5.606, -5.523], [-4.868, -2.811, -5.546], [0.006, -5.605, -5.55], [-1.618, -2.805, -5.55], [-1.62, -8.413, -5.522], [0.001, 0.001, -5.527], [-4.858, -6.542, -4.907], [-0.006, -3.741, -4.905], [-1.611, -6.539, -4.908], [-3.241, -3.731, -4.912], [-4.858, -0.942, -4.909], [-1.618, -0.938, -4.908], [-4.858, -6.545, -2.929], [0.0, -3.74, -2.929], [-1.619, -6.545, -2.929], [-3.239, -3.74, -2.929], [-4.858, -0.935, -2.929], [-1.619, -0.935, -2.929], [-3.239, -5.61, -2.296], [-4.858, -2.805, -2.296], [0.0, -5.61, -2.296], [-1.619, -2.805, -2.296], [-1.619, -8.415, -2.296], [0.0, 0.0, -2.296], [-3.239, -5.61, -0.316], [-4.858, -2.805, -0.316], [0.0, -5.61, -0.316], [-1.619, -2.805, -0.316], [-1.619, -8.415, -0.316], [0.0, 0.0, -0.316], [-4.858, -6.545, 0.316], [0.0, -3.74, 0.316], [-1.619, -6.545, 0.316], [-3.239, -3.74, 0.316], [-4.858, -0.935, 0.316], [-1.619, -0.935, 0.316], [-4.858, -6.545, 2.296], [0.0, -3.74, 2.296], [-1.619, -6.545, 2.296], [-3.239, -3.74, 2.296], [-4.858, -0.935, 2.296], [-1.619, -0.935, 2.296], [-3.239, -5.61, 2.929], [-4.858, -2.805, 2.929], [0.0, -5.61, 2.929], [-1.619, -2.805, 2.929], [-1.619, -8.415, 2.929], [0.0, 0.0, 2.929], [-3.243, -5.626, 4.93], [-4.826, -2.795, 4.911], [0.012, -5.622, 4.903], [-1.613, -2.797, 4.916], [-1.628, -8.429, 4.879], [-0.015, -0.001, 4.913], [-4.868, -6.562, 5.57], [0.023, -3.741, 5.466], [-1.602, -6.578, 5.498], [-3.222, -3.749, 5.528], [-4.86, -0.913, 5.531], [-1.644, -0.915, 5.546], [-3.157, -5.713, 7.988], [-1.527, -2.763, 8.004], [-0.038, -0.093, 8.173], [-4.867, -0.886, 7.499], [-1.56, -6.644, 7.464], [-3.178, -3.781, 7.545], [-4.879, -6.572, 7.58], [0.062, -3.736, 7.439], [-4.825, -2.754, 8.044], [-1.701, -0.899, 7.522], [-0.078, -5.578, 8.11], [-1.68, -8.417, 8.374], [-3.022, -3.879, 10.164], [-4.836, -6.482, 10.126], [-1.756, -0.98, 10.903], [0.28, -3.562, 10.748], [-4.626, -2.75, 9.996], [0.064, -5.426, 10.071], [-1.429, -2.759, 9.999], [-6.67, 0.018, 10.15], [-3.389, -0.096, 10.33], [-3.058, -5.814, 10.009], [-4.412, -1.434, 11.497], [-2.3, -7.02, 11.617], [-0.093, -5.725, 12.115], [-4.034, -4.525, 12.313], [1.482, -8.068, 12.173], [-1.657, -3.262, 12.273], [-4.796, -0.249, 13.71], [-3.5, -2.576, 13.772], [0.447, -3.801, 13.635], [-0.692, -7.567, 13.645], [-2.078, -5.202, 13.758], [-4.624, -6.318, 13.878], [-0.909, -1.433, 13.73], [1.269, -8.124, 15.598], [-2.627, -6.914, 15.583], [-0.106, -5.666, 15.508], [-5.457, -2.074, 15.524], [-2.851, -0.87, 15.574], [-4.043, -4.438, 15.542], [-1.499, -3.299, 15.517], [-4.846, -0.292, 17.335], [-0.676, -7.483, 17.333], [-4.611, -6.28, 17.316], [-3.458, -2.682, 17.339], [-0.912, -1.502, 17.349], [-2.062, -5.079, 17.328], [0.481, -3.883, 17.327], [1.292, -8.091, 19.115], [-2.648, -6.882, 19.114], [-0.092, -5.678, 19.116], [-5.418, -2.097, 19.138], [-2.874, -0.882, 19.123], [-4.027, -4.487, 19.125], [-1.487, -3.294, 19.138], [-4.833, -0.268, 20.908], [-0.668, -7.491, 20.903], [-4.608, -6.299, 20.918], [-3.448, -2.679, 20.93], [-0.908, -1.473, 20.926], [-2.061, -5.1, 20.928], [0.475, -3.898, 20.936], [1.304, -8.08, 22.726], [-2.645, -6.905, 22.721], [-0.106, -5.744, 22.719], [-5.412, -2.05, 22.664], [-2.862, -0.828, 22.71], [-4.033, -4.519, 22.667], [-1.481, -3.285, 22.7]]}}, {"contact_face": "(001)", "contact_strains_percent": [-1.7, -5.5], "area_angstrom2": 45.4, "formula": "O45Pt24Zn71", "electron_barrier_eV": -0.67, "hole_barrier_eV": 3.17, "interface_energy_J_per_m2": 1.41, "rough_electron_barrier_at_the_opposite_face_eV": 0.15, "k_mesh": [6, 4, 1], "largest_force_eV_per_angstrom": 0.075, "relaxation_settled": true, "thickest_mixed_layer_angstrom": 0.0, "contact_atoms": 50, "contact_atoms_over_3.6_angstrom_from_the_semiconductors": 36, "structure_from_the_learned_potential": {"lattice_angstrom": [[0.0, 5.61, 0.0], [-8.097, -2.805, 0.0], [3.736, 0.074, 38.92]], "species": ["Pt", "Pt", "Pt", "Pt", "Pt", "Pt", "Zn", "Zn", "Zn", "Zn", "Zn", "O", "O", "O", "O", "O", "Zn", "Zn", "Zn", "Zn", "Zn", "O", "O", "O", "O", "O", "Zn", "Zn", "Zn", "Zn", "Zn", "O", "O", "O", "O", "O", "Zn", "Zn", "Zn", "Zn", "Zn", "O", "O", "O", "O", "O", "Zn", "Zn", "Zn", "Zn", "Zn", "O", "O", "O", "O", "O", "Zn", "Zn", "Zn", "Zn", "Zn", "O", "O", "O", "O", "O", "Zn", "Zn", "Zn", "Zn", "Zn", "O", "O", "O", "O", "O", "Zn", "Zn", "Zn", "Zn", "Zn", "Zn", "Zn", "Zn", "O", "O", "O", "O", "O", "Zn", "Zn", "Zn", "Zn", "Zn", "O", "O", "O", "O", "O", "Zn", "Zn", "Zn", "Zn", "Zn", "Pt", "Pt", "Pt", "Pt", "Pt", "Pt", "Zn", "Zn", "Zn", "Zn", "Zn", "Zn", "Pt", "Pt", "Pt", "Pt", "Pt", "Pt", "Zn", "Zn", "Zn", "Zn", "Zn", "Zn", "Pt", "Pt", "Pt", "Pt", "Pt", "Pt", "Zn", "Zn", "Zn", "Zn", "Zn", "Zn"], "cartesian_positions_angstrom": [[-2.954, 1.446, -14.469], [-0.281, 1.447, -14.47], [-2.954, 4.234, -14.462], [-0.283, 4.235, -14.46], [-5.666, 1.442, -14.336], [-5.667, -1.362, -14.335], [-1.618, 2.823, -12.733], [-4.366, 2.848, -12.674], [-6.966, 0.044, -12.673], [-3.969, 0.047, -12.655], [-7.36, 2.852, -12.657], [-3.312, -0.002, -10.802], [-8.021, 2.803, -10.804], [-1.619, 2.807, -10.787], [-4.816, 2.795, -10.766], [-6.52, -0.01, -10.764], [-1.618, 4.716, -10.224], [-3.209, 1.843, -10.088], [-0.03, 1.842, -10.089], [-4.906, -0.961, -10.084], [-6.429, 1.844, -10.084], [-1.618, 4.689, -8.24], [-3.23, 1.869, -8.145], [-4.864, -0.939, -8.14], [-0.007, 1.869, -8.145], [-6.47, 1.866, -8.14], [-1.619, 2.837, -7.518], [-3.225, -0.01, -7.515], [-0.012, 5.6, -7.515], [-6.484, -0.006, -7.487], [-4.851, 2.799, -7.486], [-6.48, 0.0, -5.531], [-3.235, -0.001, -5.553], [-4.857, 2.805, -5.531], [-0.004, -0.001, -5.553], [-1.62, 2.813, -5.555], [-0.007, 1.868, -4.9], [-4.855, -0.932, -4.896], [-6.482, 1.873, -4.896], [-1.62, 4.675, -4.894], [-3.233, 1.868, -4.9], [0.0, 1.87, -2.929], [-4.858, -0.935, -2.929], [-6.478, 1.87, -2.929], [-1.619, 4.675, -2.929], [-3.239, 1.87, -2.929], [-6.478, 0.0, -2.296], [-3.239, 0.0, -2.296], [-4.858, 2.805, -2.296], [0.0, 0.0, -2.296], [-1.619, 2.805, -2.296], [-6.478, 0.0, -0.316], [-3.239, 0.0, -0.316], [-4.858, 2.805, -0.316], [0.0, 0.0, -0.316], [-1.619, 2.805, -0.316], [0.0, 1.87, 0.316], [-4.858, -0.935, 0.316], [-6.478, 1.87, 0.316], [-1.619, 4.675, 0.316], [-3.239, 1.87, 0.316], [0.0, 1.87, 2.296], [-4.858, -0.935, 2.296], [-6.478, 1.87, 2.296], [-1.619, 4.675, 2.296], [-3.239, 1.87, 2.296], [-6.478, 0.0, 2.929], [-3.239, 0.0, 2.929], [-4.858, 2.805, 2.929], [0.0, 0.0, 2.929], [-1.619, 2.805, 2.929], [-6.476, 0.007, 4.97], [-3.23, -0.0, 4.927], [-4.86, 2.804, 4.959], [0.003, -0.006, 4.935], [-1.622, 2.807, 4.886], [-0.036, 1.869, 5.485], [-4.836, -0.926, 5.508], [-6.486, 1.884, 5.53], [-1.618, 4.647, 5.51], [-3.21, 1.87, 5.495], [-4.734, 2.774, 7.988], [-6.557, -0.087, 7.906], [-0.159, 0.072, 8.097], [-1.615, 4.594, 7.485], [-3.136, 1.892, 7.487], [-6.49, 1.9, 7.628], [-4.818, -0.917, 7.564], [-0.111, 1.89, 7.48], [-3.098, 0.064, 8.108], [-1.63, 2.838, 8.393], [-6.486, 1.838, 9.828], [-4.788, -0.902, 9.977], [-0.463, 1.522, 11.308], [-3.12, -0.08, 10.034], [-6.52, -0.068, 9.985], [-1.606, 2.811, 10.341], [-8.126, 2.805, 10.079], [-4.834, 2.795, 10.125], [-0.836, 4.342, 11.36], [-3.177, 2.821, 11.665], [-5.98, 2.945, 12.008], [-3.165, 0.148, 11.917], [-6.116, 0.131, 11.994], [-1.939, 4.294, 13.622], [-4.604, 1.521, 13.584], [-4.601, -1.28, 13.548], [-1.905, 1.526, 13.586], [-7.402, 1.542, 13.57], [-7.38, -1.289, 13.614], [-0.586, 2.923, 15.433], [-3.288, 2.914, 15.423], [-5.986, 2.922, 15.398], [-0.601, 0.113, 15.432], [-3.28, 0.117, 15.423], [-5.987, 0.123, 15.386], [-1.938, 4.32, 17.233], [-4.638, -1.287, 17.219], [-7.33, -1.287, 17.216], [-1.937, 1.515, 17.24], [-4.638, 1.514, 17.217], [-7.33, 1.516, 17.224], [-0.582, 2.918, 19.047], [-3.286, 2.92, 19.045], [-5.983, 2.92, 19.047], [-0.583, 0.114, 19.044], [-3.287, 0.113, 19.048], [-5.984, 0.113, 19.049], [-1.933, 4.319, 20.873], [-4.627, -1.294, 20.862], [-7.335, -1.294, 20.865], [-1.932, 1.514, 20.871], [-4.627, 1.517, 20.86], [-7.335, 1.517, 20.861], [-0.595, 2.919, 22.69], [-3.261, 2.917, 22.697], [-5.98, 2.915, 22.672], [-0.603, 0.112, 22.697], [-3.269, 0.114, 22.689], [-5.98, 0.114, 22.631]]}, "structure_relaxed_in_r2scan": {"lattice_angstrom": [[0.0, 5.61, 0.0], [-8.097, -2.805, 0.0], [3.731, 0.083, 38.95]], "species": ["Pt", "Pt", "Pt", "Pt", "Pt", "Pt", "Zn", "Zn", "Zn", "Zn", "Zn", "O", "O", "O", "O", "O", "Zn", "Zn", "Zn", "Zn", "Zn", "O", "O", "O", "O", "O", "Zn", "Zn", "Zn", "Zn", "Zn", "O", "O", "O", "O", "O", "Zn", "Zn", "Zn", "Zn", "Zn", "O", "O", "O", "O", "O", "Zn", "Zn", "Zn", "Zn", "Zn", "O", "O", "O", "O", "O", "Zn", "Zn", "Zn", "Zn", "Zn", "O", "O", "O", "O", "O", "Zn", "Zn", "Zn", "Zn", "Zn", "O", "O", "O", "O", "O", "Zn", "Zn", "Zn", "Zn", "Zn", "Zn", "Zn", "Zn", "O", "O", "O", "O", "O", "Zn", "Zn", "Zn", "Zn", "Zn", "O", "O", "O", "O", "O", "Zn", "Zn", "Zn", "Zn", "Zn", "Pt", "Pt", "Pt", "Pt", "Pt", "Pt", "Zn", "Zn", "Zn", "Zn", "Zn", "Zn", "Pt", "Pt", "Pt", "Pt", "Pt", "Pt", "Zn", "Zn", "Zn", "Zn", "Zn", "Zn", "Pt", "Pt", "Pt", "Pt", "Pt", "Pt", "Zn", "Zn", "Zn", "Zn", "Zn", "Zn"], "cartesian_positions_angstrom": [[-2.958, 1.441, -14.467], [-0.282, 1.44, -14.471], [-2.953, 4.228, -14.457], [-0.284, 4.227, -14.455], [-5.668, 1.438, -14.323], [-5.666, -1.368, -14.324], [-1.617, 2.808, -12.743], [-4.362, 2.842, -12.679], [-6.974, 0.035, -12.681], [-3.966, 0.04, -12.665], [-7.373, 2.848, -12.666], [-3.32, 0.001, -10.788], [-8.015, 2.807, -10.789], [-1.62, 2.803, -10.78], [-4.81, 2.799, -10.744], [-6.526, -0.006, -10.745], [-1.619, 4.717, -10.262], [-3.208, 1.846, -10.091], [-0.031, 1.846, -10.091], [-4.91, -0.958, -10.089], [-6.426, 1.847, -10.09], [-1.619, 4.688, -8.247], [-3.23, 1.868, -8.134], [-4.868, -0.939, -8.131], [-0.009, 1.868, -8.134], [-6.469, 1.865, -8.132], [-1.62, 2.841, -7.529], [-3.223, -0.013, -7.528], [-0.016, 5.597, -7.528], [-6.486, -0.006, -7.492], [-4.851, 2.799, -7.493], [-6.48, -0.001, -5.526], [-3.234, -0.003, -5.553], [-4.856, 2.804, -5.526], [-0.005, -0.003, -5.553], [-1.62, 2.813, -5.554], [-0.008, 1.867, -4.907], [-4.854, -0.932, -4.902], [-6.483, 1.873, -4.902], [-1.62, 4.675, -4.9], [-3.232, 1.866, -4.907], [0.0, 1.87, -2.929], [-4.858, -0.935, -2.929], [-6.478, 1.87, -2.929], [-1.619, 4.675, -2.929], [-3.239, 1.87, -2.929], [-6.478, 0.0, -2.296], [-3.239, 0.0, -2.296], [-4.858, 2.805, -2.296], [0.0, 0.0, -2.296], [-1.619, 2.805, -2.296], [-6.478, 0.0, -0.316], [-3.239, 0.0, -0.316], [-4.858, 2.805, -0.316], [0.0, 0.0, -0.316], [-1.619, 2.805, -0.316], [0.0, 1.87, 0.316], [-4.858, -0.935, 0.316], [-6.478, 1.87, 0.316], [-1.619, 4.675, 0.316], [-3.239, 1.87, 0.316], [0.0, 1.87, 2.296], [-4.858, -0.935, 2.296], [-6.478, 1.87, 2.296], [-1.619, 4.675, 2.296], [-3.239, 1.87, 2.296], [-6.478, 0.0, 2.929], [-3.239, 0.0, 2.929], [-4.858, 2.805, 2.929], [0.0, 0.0, 2.929], [-1.619, 2.805, 2.929], [-6.476, 0.009, 4.956], [-3.226, -0.003, 4.911], [-4.859, 2.803, 4.946], [0.004, -0.006, 4.922], [-1.62, 2.809, 4.872], [-0.036, 1.87, 5.491], [-4.835, -0.924, 5.514], [-6.486, 1.886, 5.546], [-1.616, 4.648, 5.518], [-3.204, 1.868, 5.495], [-4.714, 2.776, 7.982], [-6.554, -0.086, 7.917], [-0.152, 0.073, 8.11], [-1.61, 4.596, 7.482], [-3.119, 1.887, 7.471], [-6.482, 1.904, 7.63], [-4.814, -0.91, 7.551], [-0.108, 1.891, 7.473], [-3.098, 0.069, 8.126], [-1.624, 2.842, 8.399], [-6.452, 1.848, 9.857], [-4.812, -0.924, 10.013], [-0.436, 1.533, 11.305], [-3.126, -0.114, 10.036], [-6.527, -0.063, 9.975], [-1.591, 2.805, 10.341], [-8.11, 2.803, 10.085], [-4.768, 2.77, 10.064], [-0.858, 4.352, 11.352], [-3.192, 2.795, 11.642], [-6.007, 2.945, 12.065], [-3.177, 0.145, 11.92], [-6.118, 0.136, 12.023], [-1.942, 4.292, 13.617], [-4.605, 1.523, 13.585], [-4.601, -1.281, 13.553], [-1.909, 1.525, 13.57], [-7.413, 1.539, 13.6], [-7.394, -1.278, 13.639], [-0.594, 2.926, 15.46], [-3.295, 2.915, 15.431], [-5.987, 2.922, 15.411], [-0.608, 0.113, 15.454], [-3.287, 0.119, 15.437], [-5.985, 0.124, 15.407], [-1.944, 4.324, 17.248], [-4.642, -1.281, 17.234], [-7.334, -1.291, 17.232], [-1.944, 1.519, 17.25], [-4.642, 1.522, 17.23], [-7.334, 1.515, 17.244], [-0.588, 2.921, 19.063], [-3.292, 2.92, 19.063], [-5.984, 2.922, 19.061], [-0.587, 0.117, 19.06], [-3.292, 0.113, 19.064], [-5.987, 0.115, 19.064], [-1.937, 4.321, 20.892], [-4.632, -1.296, 20.886], [-7.339, -1.282, 20.884], [-1.936, 1.516, 20.891], [-4.632, 1.514, 20.882], [-7.34, 1.527, 20.882], [-0.607, 2.922, 22.703], [-3.264, 2.918, 22.717], [-5.985, 2.916, 22.694], [-0.608, 0.112, 22.716], [-3.265, 0.116, 22.703], [-5.985, 0.117, 22.647]]}}], "notes_on_the_results": {"notes": ["at electron barriers under 0.37 eV the Fermi level is inside r²SCAN's own conduction band, whose electrons may hold the barrier up", "the search could add or remove atoms at the chemical potentials given, as if from a reservoir, and the interface energy includes what that gained; had the two crystals been their only source, with pure elements left over, the same cells would give 1.72 J/m², or less if those elements reacted in turn"]}, "run_times": ["structure search with the learned potential PET-MAD, 4 runs (107 to 194 atoms): 418 to 706 s each on 16 vCPUs (AMD EPYC, Intel Xeon).", "r²SCAN relaxation in our DFT code, 4 runs (107 to 194 atoms): 140 to 515 s each on 16 vCPUs (AMD EPYC, Intel Xeon).", "r²SCAN single point in our DFT code (194 atoms): 2,254 s on 16 vCPUs (AMD EPYC).", "r²SCAN single point in our DFT code, 3 runs (107 to 167 atoms): 249 to 299 s each on 16 vCPUs (AMD EPYC, Intel Xeon)."]}